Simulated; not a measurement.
{"formula": "Ni2O(SO4)", "space_group": "C2/m", "property": "band gap and magnetic moments under pressure", "method": {"name": "r²SCAN+U (U = 2.4 eV on Ni), from cells of slightly less and more volume with the shape and atoms relaxed, at 0 K", "program": "dft", "known_error": "In our tests of r²SCAN on nine mostly stiff crystals without moments, the gap's dE/d ln V was on average 1.0 eV from the measured one and its dE/dP 7 meV per GPa, though a soft crystal's error per GPa can be many times that, and those tests say nothing of a magnet's slopes."}, "notes": ["The remaining notes are on the crystal's structure and ground state.", "In our tests on oxides of divalent Mn or Ni, the gap in r²SCAN with a U was mostly too narrow, by up to 1.8 eV.", "r²SCAN+U can choose the wrong magnetic order, or give one to a crystal that really has none."], "caution": "Some of these results are doubtful; see the notes after them.", "structure": {"cell": {"a": 9.382, "b": 6.318, "c": 7.553, "beta": 119.96}, "sites": [["Ni", "4e", 0.25, 0.25, 0], ["Ni", "4i", 0.0617, 0, 0.217], ["S", "4i", 0.386, 0, 0.7012], ["O", "4i", 0.1545, 0, 0.0391], ["O", "4i", 0.2799, 0, 0.4807], ["O", "4i", 0.2894, 0, 0.8085], ["O", "8j", -0.0044, 0.3103, 0.7651]], "relaxed_in": "r²SCAN+U (U = 2.4 eV on Ni)", "starting_structure": "a calculated one from the Open Quantum Materials Database"}, "values": {"gap_slope_with_pressure_meV_per_GPa": -14.0, "gap_slope_with_log_volume_eV": 0.85, "least_direct_gap_slope_with_log_volume_eV": 0.88, "log_moment_slope_with_log_volume": 0.0, "hydrostatic_bulk_modulus_GPa": 61.1}, "ground_state": {"method": "r²SCAN+U", "program": "dft", "energy_above_hull_meV_per_atom": 68, "band_gap_eV": 2.75, "magnetic_order": "antiferromagnetic"}, "notes_on_the_results": {"notes": ["With 2% less and more volume (steps of 0.02 in ln V), and the shape and atoms relaxed, in the same magnetic order, the pressure changes by +1.26 and −1.19 GPa, which is a bulk modulus of 61.1 GPa. Each 1% of volume changes a by 0.32%, b by 0.19% and c by 0.83%, and the angles too.", "The r²SCAN+U gap changes by −15 meV when squeezed and by +19 meV when stretched, so dE/d ln V is 0.85 eV and dE/dP is −14.0 meV per GPa.", "The least direct gap changes by −15 meV when squeezed and by +20 meV when stretched, so its dE/d ln V is 0.88 eV and its dE/dP is −14.4 meV per GPa.", "The integral of the spin density's size, which is 0.50 μB per atom, changes by −0.01% when squeezed and by +0.01% when stretched, so d ln m/d ln V is 0.00.", "A slope of under 1 eV in the volume is within the method's error, so even its sign is unsure."]}, "run_times": {"this_property": ["r²SCAN+U relaxation in a fixed cell, 7 runs (32 atoms, 120 k-points, spin-polarised): from 46 s (3 steps) to 3.0 min (6 steps) on 16 vCPUs (AMD EPYC), summing to 10 min.", "r²SCAN+U single point with band energies, 3 runs (32 atoms, 120 k-points, bands at 32 k-points, spin-polarised): 41 to 48 s each on 16 vCPUs (AMD EPYC), summing to 2.2 min.", "Together these used 3.3 vCPU-hours."]}}